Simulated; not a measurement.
{"formula": "C21H19P", "space_group": "P1", "property": "band gap under pressure", "method": {"name": "r²SCAN+rVV10, from cells of slightly less and more volume with the shape and atoms relaxed, at 0 K", "program": "dft", "known_error": "In our tests of r²SCAN on nine mostly stiff crystals without moments, the gap's dE/d ln V was on average 1.0 eV from the measured one and its dE/dP 7 meV per GPa, though a soft crystal's error per GPa can be many times that."}, "notes": ["Its molecules, chains or layers are only weakly bound to one another, so the modulus, and any slope per GPa, is rough.", "The remaining notes are on the crystal's structure and ground state.", "In a crystal of molecules, the gap in r²SCAN+rVV10 was typically 35 to 45% narrower than by G₀W₀ in our tests."], "caution": "Some of these results are doubtful; see the notes after them.", "structure": {"cell": {"a": 5.526, "b": 8.069, "c": 8.996, "alpha": 102.17, "beta": 102.31, "gamma": 92.35}, "sites": [["C", "1a", 0, 0, 0], ["C", "1a", 0.0045, 0.1556, 0.9573], ["C", "1a", 0.0735, 0.7282, 0.3178], ["C", "1a", 0.1363, 0.7965, 0.4781], ["C", "1a", 0.2585, 0.3316, 0.5597], ["C", "1a", 0.3216, 0.2711, 0.418], ["C", "1a", 0.3343, 0.5153, 0.8231], ["C", "1a", 0.4049, 0.4645, 0.6744], ["C", "1a", 0.4688, 0.6045, 0.9626], ["C", "1a", 0.5311, 0.3436, 0.3834], ["C", "1a", 0.5698, 0.938, 0.8656], ["C", "1a", 0.5753, 0.093, 0.8215], ["C", "1a", 0.605, 0.2841, 0.2316], ["C", "1a", 0.6133, 0.538, 0.6378], ["C", "1a", 0.6734, 0.4786, 0.4955], ["C", "1a", 0.6926, 0.8645, 0.2982], ["C", "1a", 0.7531, 0.9309, 0.4582], ["C", "1a", 0.7819, 0.8899, 0.9558], ["C", "1a", 0.7917, 0.2022, 0.8673], ["C", "1a", 0.8518, 0.7622, 0.2258], ["C", "1a", 0.9758, 0.8972, 0.5485], ["H", "1a", 0.0214, 0.9494, 0.6736], ["H", "1a", 0.1673, 0.9628, 0.0683], ["H", "1a", 0.0943, 0.2738, 0.5838], ["H", "1a", 0.1742, 0.2403, 0.9931], ["H", "1a", 0.1981, 0.6471, 0.2644], ["H", "1a", 0.1438, 0.4721, 0.8206], ["H", "1a", 0.2069, 0.1656, 0.3336], ["H", "1a", 0.3097, 0.7687, 0.5469], ["H", "1a", 0.3727, 0.6244, 0.0577], ["H", "1a", 0.3992, 0.8542, 0.8308], ["H", "1a", 0.4093, 0.1289, 0.7515], ["H", "1a", 0.5068, 0.1625, 0.1651], ["H", "1a", 0.5204, 0.8936, 0.2288], ["H", "1a", 0.5678, 0.3766, 0.1581], ["H", "1a", 0.6278, 1.01, 0.5126], ["H", "1a", 0.7271, 0.6455, 0.7187], ["H", "1a", 0.8044, 0.2705, 0.2506], ["H", "1a", 0.7937, 0.3236, 0.8339], ["H", "1a", 0.8344, 0.5383, 0.47], ["P", "1a", 0.7933, 0.684, 0.0134]], "relaxed_in": "r²SCAN+rVV10", "starting_structure": "a measured one from the Crystallography Open Database"}, "values": {"gap_slope_with_pressure_meV_per_GPa": -117, "gap_slope_with_log_volume_eV": 1.32, "least_direct_gap_slope_with_log_volume_eV": 0.99, "hydrostatic_bulk_modulus_GPa": 11.3}, "ground_state": {"method": "r²SCAN+rVV10", "program": "dft", "energy_above_hull_meV_per_atom": 160, "band_gap_eV": 2.87, "magnetic_order": "none"}, "notes_on_the_results": {"notes": ["With 2% less and more volume (steps of 0.02 in ln V), and the shape and atoms relaxed, the pressure changes by +0.25 and −0.20 GPa, which is a bulk modulus of 11.3 GPa. Each 1% of volume changes a by 0.44%, b by 0.40% and c by 0.18%, and the angles too.", "The r²SCAN+rVV10 gap changes by −27 meV when squeezed and by +26 meV when stretched, so dE/d ln V is 1.32 eV and dE/dP is −116.7 meV per GPa.", "The least direct gap changes by −20 meV when squeezed and by +20 meV when stretched, so its dE/d ln V is 0.99 eV and its dE/dP is −87.7 meV per GPa.", "A slope of under 1 eV in the volume is within the method's error, so even its sign is unsure.", "The remaining notes are on the crystal's structure and ground state.", "Its volume ends 6% smaller than in the measured structure from which it began. The calculation leaves out thermal and zero-point expansion."]}, "run_times": {"this_property": ["r²SCAN+rVV10 relaxation in a fixed cell, 11 runs (41 atoms, 112 k-points): from 18 s (1 step) to 1.7 min (8 steps) on 16 vCPUs, summing to 11 min.", "r²SCAN+rVV10 single point with band energies, 3 runs (41 atoms, bands at 77 k-points): from 16 s (24 k-points) to 32 s (36 k-points) on 16 vCPUs, summing to 66 s.", "Together these used 3.3 vCPU-hours."]}}